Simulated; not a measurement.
{"formula": "Ba2CeMnS5", "space_group": "Cmc2_1", "property": "band gap", "method": {"name": "HSE06, without phonons or spin–orbit coupling", "program": "dft", "known_error": "In our tests on eight chalcogenides of divalent manganese, HSE06 missed the measured gap by 0.3 eV on average, and was about 1 eV too narrow in the one oxide."}, "notes": ["Whether the gap is direct is judged in the zone of the magnetic cell, which is twice as large as the crystal's primitive cell and folds its bands.", "HSE06 can hold up moments and open a false gap in a compound that is really a metal, as many with one d electron or a mixed valence are.", "The remaining notes are on the crystal's structure and ground state.", "r²SCAN leaves the 4f electron of trivalent Ce at the Fermi level, which can make an insulator a metal. A partly filled 4f shell has several states in r²SCAN, and a calculation can end in one that is up to 0.1 eV per atom above the lowest.", "r²SCAN+rVV10 can choose the wrong magnetic order, or give one to a crystal that really has none."], "caution": "The crystal's structure or ground state is in some doubt; see the notes after the results.", "structure": {"cell": {"a": 4.199, "b": 17.724, "c": 12.721}, "sites": [["Ba", "4a", 0, 0.1096, 0], ["Ba", "4a", 0, 0.1249, 0.366], ["Ce", "4a", 0, 0.2037, 0.667], ["Mn", "4a", 0, 0.447, 0.2472], ["S", "4a", 0, 0.049, 0.6552], ["S", "4a", 0, 0.2916, 0.0274], ["S", "4a", 0, 0.313, 0.3101], ["S", "4a", 0, 0.3523, 0.6807], ["S", "4a", 0, 0.4971, 0.912]], "relaxed_in": "r²SCAN+rVV10", "starting_structure": "a calculated one from the Alexandria database"}, "values": {"band_gap_eV": 1.52, "gap_type": "direct", "least_direct_gap_eV": 1.52}, "ground_state": {"method": "r²SCAN+rVV10", "program": "dft", "energy_above_hull_meV_per_atom": 22, "band_gap_eV": 0.55, "magnetic_order": "antiferromagnetic"}, "notes_on_the_results": {"notes": ["The remaining notes are on the crystal's structure and ground state.", "Its Ce comes out tetravalent, with no moment, which is doubtful in a compound without N, O, F or Cl: in our tests Ce was trivalent in all 30 such compounds that had a gap and a measured structure, though most of their formulas ask for that. So the real crystal, if it exists, may have moments on Ce, and then a narrower gap or none, whatever the method's usual error."]}, "run_times": {"this_property": ["HSE06 single point with band energies (36 atoms, 6 k-points, bands at 7 k-points, spin-polarised): 21 min on 32 vCPUs (Intel Xeon)."]}}